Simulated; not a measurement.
{"formula": "MgFeSi2O6", "space_group": "C2/c", "property": "electric field gradients and quadrupole couplings", "method": {"name": "r²SCAN+U (U = 2.5 eV on Fe)", "program": "dft", "known_error": "In our tests on 74 crystals, none a known magnet or with a U, 83 quadrupole couplings lay typically 10% from the measured ones, but small ones can be far off, and in four salts with nearly degenerate d orbitals Fe's Mössbauer splittings were mostly 1.6 to 3 times too large."}, "notes": ["The gradients are for atoms at rest. Vzz is the tensor's principal value of largest size. A coupling is the size of eQVzz/h, for the isotope's tabulated quadrupole moment Q (Stone, IAEA, INDC(NDS)-0833, 2021). A site's number counts its element's sites in the structure's order.", "The gradients are those of the magnetic state, whose order, uneven filling of the orbitals or slight distortion can give a site a gradient or an asymmetry that the structure's symmetry forbids. Where it makes a site's atoms differ, the largest is given. An NQR line leaves out the hyperfine field of that order, which would split it.", "The remaining notes are on the crystal's structure and ground state.", "In our tests on oxides, the gap in r²SCAN with a U missed measured ones by 0.5 eV on average, and was about as often too wide as too narrow.", "r²SCAN+U can choose the wrong magnetic order, or give one to a crystal that really has none."], "caution": "The crystal's structure or ground state is in some doubt; see the notes after the results.", "structure": {"cell": {"a": 10.073, "b": 8.881, "c": 5.358, "beta": 112.02}, "sites": [["Mg", "4e", 0, 0.2614, 0.25], ["Fe", "4e", 0, 0.9031, 0.25], ["Si", "8f", 0.2063, 0.4117, 0.6959], ["O", "8f", 0.1184, 0.2582, 0.6494], ["O", "8f", 0.121, 0.096, 0.1765], ["O", "8f", 0.1523, 0.5288, 0.8779]], "relaxed_in": "r²SCAN+U (U = 2.5 eV on Fe)", "starting_structure": "a calculated one from the Materials Project"}, "values": {"sites": {"Mg": {"Vzz_1e21_V_per_m2": -2.43, "asymmetry": 0.13, "Vzz_axis": "towards a neighbouring O", "isotope": "25Mg", "quadrupole_coupling_size_MHz": 11.7, "highest_NQR_line_MHz": 3.5}, "Fe": {"Vzz_1e21_V_per_m2": 19.8, "asymmetry": 0.17}, "Si": {"Vzz_1e21_V_per_m2": -3.83, "asymmetry": 0.44}, "O1": {"Vzz_1e21_V_per_m2": 5.55, "asymmetry": 0.43, "isotope": "17O", "quadrupole_coupling_size_MHz": 3.44, "highest_NQR_line_MHz": 0.996}, "O2": {"Vzz_1e21_V_per_m2": 4.55, "asymmetry": 0.45, "isotope": "17O", "quadrupole_coupling_size_MHz": 2.82, "highest_NQR_line_MHz": 0.815}, "O3": {"Vzz_1e21_V_per_m2": 8.22, "asymmetry": 0.67, "isotope": "17O", "quadrupole_coupling_size_MHz": 5.09, "highest_NQR_line_MHz": 1.42}}}, "ground_state": {"method": "r²SCAN+U", "program": "dft", "energy_above_hull_meV_per_atom": 32, "magnetic_order": "antiferromagnetic"}, "notes_on_the_results": {"notes": ["The remaining notes are on the crystal's structure and ground state.", "The crystal's relaxation moved far from the starting structure.", "The crystal lies 32 meV per atom above another structure of this formula, one from the Materials Project in space group Pbca.", "The electrons with a U may settle in several states, and this is the lowest that a search found in this cell."]}, "run_times": {"this_property": ["r²SCAN+U single point with electric field gradients (40 atoms, 112 k-points, spin-polarised): 38 s on 16 vCPUs (AMD EPYC)."]}}